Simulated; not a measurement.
{"formula": "C13H14N6O2", "space_group": "P-1", "property": "Bader charges", "method": {"name": "r²SCAN+rVV10, with Bader's analysis of the density", "program": "our DFT code", "known_error": "In our tests on over 100 crystals, our DFT code's and VASP's mean charges of an element differed by 0.01 e in the median, and by about 0.3 e at most, in perchlorates, where our DFT code's match a calculation with all the electrons."}, "notes": ["Sites are numbered by element in the order of the structure's list, and are given only where an element's atoms differ by 0.05 e or more.", "A Bader charge is not an oxidation state: in a salt it's usually smaller, and in an alloy it also counts how the atoms share the space.", "Our own script averages the atoms' charges, and gives any maximum of the density on a bond between two like atoms of a non-metal or metalloid to those atoms.", "The remaining notes are on the crystal's structure and ground state.", "In a crystal of molecules, the gap in r²SCAN+rVV10 was typically 35 to 45% narrower than by G₀W₀ in our tests."], "values": {"mean_charges_e": {"C": 0.43, "H": 0.1, "O": -1.19, "N": -0.75}, "charges_of_unlike_sites_e": {"C1": 0.02, "C2": 1.59, "C3": 0.44, "C4": 0.44, "C5": 1.66, "C6": -0.02, "C7": 0.54, "C8": 0.39, "C9": 0.56, "C10": -0.01, "C11": -0.04, "C12": -0.02, "C13": -0.02, "H1": 0.03, "H2": 0.05, "H3": 0.53, "H4": 0.08, "H5": 0.04, "H6": 0.01, "H7": 0.1, "H8": 0.05, "H9": 0.09, "H10": 0.04, "H11": 0.06, "H12": 0.07, "H13": 0.09, "H14": 0.08, "O1": -1.14, "O2": -1.24, "N1": -1.38, "N2": -1.31, "N3": -0.76, "N4": -0.88, "N5": -0.07, "N6": -0.08}, "mean_basin_volumes_Å3": {"C": 8.8, "H": 6.0, "O": 15.7, "N": 13.7}}, "structure": {"cell": {"a": 8.092, "b": 9.233, "c": 9.38, "alpha": 108.51, "beta": 101.31, "gamma": 98.95}, "sites": [["C", "2i", 0.0142, 0.3745, 0.321], ["C", "2i", 0.0473, 0.5078, 0.7348], ["C", "2i", 0.0381, 0.7058, 0.1866], ["C", "2i", 0.0981, 0.7365, 0.6546], ["C", "2i", 0.1344, 0.1741, 0.4554], ["C", "2i", 0.1981, 0.7908, 0.162], ["C", "2i", 0.2163, 0.0898, 0.9786], ["C", "2i", 0.207, 0.3794, 0.3447], ["C", "2i", 0.256, 0.3097, 0.193], ["C", "2i", 0.29, 0.7585, 0.6871], ["C", "2i", 0.3427, 0.1639, 0.9271], ["C", "2i", 0.3822, 0.3946, 0.1505], ["C", "2i", 0.4265, 0.3192, 0.0147], ["H", "2i", -0.0136, 0.784, 0.2718], ["H", "2i", 0.0661, 0.3512, 0.9207], ["H", "2i", 0.1203, 0.929, 0.5777], ["H", "2i", 0.144, -0.0306, 0.9135], ["H", "2i", 0.1699, 0.8915, 0.1332], ["H", "2i", 0.2377, 0.7141, 0.0661], ["H", "2i", 0.2855, 0.4989, 0.4069], ["H", "2i", 0.3055, 0.8334, 0.2671], ["H", "2i", 0.3262, 0.6468, 0.6481], ["H", "2i", 0.3436, 0.8345, 0.6308], ["H", "2i", 0.35, 0.8103, 0.8125], ["H", "2i", 0.3748, 0.1024, 0.8208], ["H", "2i", 0.4464, 0.515, 0.224], ["H", "2i", 0.4727, 0.6198, 0.0202], ["O", "2i", 0.0849, 0.5857, 0.2445], ["O", "2i", 0.1951, 0.4901, 0.7605], ["N", "2i", 0.0379, 0.8427, 0.5954], ["N", "2i", 0.1736, 0.1605, 0.1094], ["N", "2i", 0.2194, 0.0977, 0.5312], ["N", "2i", 0.2479, 0.2857, 0.4405], ["N", "2i", 0.3895, 0.1674, 0.5618], ["N", "2i", 0.409, 0.2789, 0.5075]], "relaxed_in": "r²SCAN+rVV10", "starting_structure": "a measured one from the Crystallography Open Database"}, "ground_state": {"method": "r²SCAN+rVV10", "program": "our DFT code", "energy_above_hull_meV_per_atom": 248, "magnetic_order": "none"}, "notes_on_the_results": {"notes": ["The remaining notes are on the crystal's structure and ground state.", "Its volume ends 8% smaller than in the measured structure from which it began. The calculation leaves out thermal and zero-point expansion."]}, "run_times": {"this_property": ["Our DFT code, r²SCAN+rVV10 single point with Bader charges (70 atoms, 80 k-points): 80 s on 16 vCPUs (Intel Xeon)."]}}